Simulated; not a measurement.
{"subject": "Diffusion of Cu along the coincidence interface of Ir(111) with Ta-terminated WC-type TaN(0001)", "series": ["Solutes and the host's own atoms diffusing along the coincidence interface of Ir(111) with Ta-terminated WC-type TaN(0001), in which the moving element changes", "Diffusion of Cu along interfaces of Ir (fcc), in which the liner or cap changes"], "method": "Plane-wave PAW r²SCAN, at a cutoff of 570 eV, with no spin–orbit coupling, zero-point energy, tunnelling or entropy. The periodic cell has 187 sites and one defect, 10.9 Å from its images. Its size is fixed, as are the atoms at its second interface, 13.4 Å away through the Ir and 10.9 Å on the other side. The perfect crystal's cell has 108 sites, and meshes that are about as dense. A learned potential proposed the defect's forms and the hops between them, some of several atoms at once, from 4.5 Å into the Ir, where heights are negative, to 1.0 Å beyond the interface. The guest wasn't tried on the sites of the TaN or inside that, where it may lie lower. An optimiser of ours then relaxed on r²SCAN's forces the forms that might be lowest, and the forms and saddles of the lowest routes, aiming at 0.03 eV/Å, on 4 k-points and with a Gaussian smearing of 0.25 eV. Those runs had no spin. It passed by those of the host's hops that the potential, corrected by the case's DFT results, put about 0.3 eV or more under their route's top. Hops in which atoms pass from site to site in a ring round the cell were left out. Each relaxed hop was traced from end to end, in steps that move no atom by more than about 1 Å, so a short one may have no points but its ends and its top. No frequencies were calculated. Each energy is a single point on 25 k-points, with a search for lower electronic states, extrapolated from a smearing of 0.15 eV. There the program solves a few k-points and interpolates to the rest, and the search's trials take a coarser mesh. The other methods are such single points on r²SCAN's deciding structures, on 25 k-points, scaled to their own volume of Ir: PBEsol (480 eV, lengths × 0.9959) and RPBE (480 eV, lengths × 1.011). Lengths, charges and moments are r²SCAN's. A route is a chain of hops that carries Cu on without end, at least partly along the named direction, and its migration barrier is its highest point over that defect's lowest form. A guest and its vacancy or extra atom travel together, within about half the cell's width, so routes on which they part are left out. Each activation energy counts from the lowest state in its own cell, so where the interface binds the mover it can have a higher one than the crystal and still carry more. An activation energy adds the cost of forming that defect from the lowest state of Cu in the same cell, with the host's atoms taken from or given to the perfect crystal.", "known_errors": "In random cases without a gap, a second search, twice as hard and on another potential, changed the easiest direction's value by 0.03 eV on average (2% of the mean value), and by over 0.1 eV in 4 of 32, and the other direction's by 0.02 eV on average (1% of the mean value), and by over 0.1 eV in 3 of 32. In tests, mostly of metals' grain boundaries, a new search in a cell of about twice the area changed the easiest direction's value by 0.15 eV on average (8% of the mean value), and by over 0.1 eV in 7 of 12, and the other direction's by 0.13 eV on average (6% of the mean value), and by over 0.1 eV in 3 of 11. One ordered boundary or interface at 0 K isn't a real one, which is more disordered and has many routes.", "lab_check": "This sort missed its lab check, of activation energies along wires' interfaces. Differences between liners or caps were off by 0.39 eV, or 128% of their measured size. Real liners and caps are often amorphous, and ours are crystals.", "clean_interface": {"method": "r²SCAN", "surface_cells_of_wire_and_partner": [16, 13], "angle_between_their_shortest_lattice_vectors_deg": 13.9, "wire_strain_percent": 0, "partner_principal_strains_percent": [2.7, 2.7], "wire_thickness_A": 13.4, "partner_thickness_A": 10.9, "wire_atoms_in_a_full_layer": 16, "wire_atoms_added_at_the_interface": 0, "wires_outer_layers": [{"atoms": 16, "spacing_from_the_partners_first_layer_A": 2.27}], "pairs_across_the_interface": {"Ir-N": {"shortest_A": 3.61}, "Ir-Ta": {"shortest_A": 2.5, "within_3.73_A": {"pairs_per_nm2": 52.7, "mean_A": 3.01}}}, "work_of_separation_J_m2": 6.1, "work_of_parting_one_layer_within_the_wire_J_m2": 3.76, "found_by": "learned potentials' searches over translations and the number of the wire's atoms, with the lowest forms relaxed in r²SCAN. The orientation and termination were chosen, and the interface was kept sharp."}, "in_the_perfect_crystal": [{"defect": "Cu on a site", "searched": {"PET-MAD": {"starts": 5, "forms": 1}, "r²SCAN": {"forms": 1}}, "forms": [{"form": "A", "Cu": {"neighbours_A": {"Ir": [2.71, 2.71, 2.71, 2.71, 2.71, 2.71, 2.72, 2.72, 2.72, 2.72, 2.72, 2.72]}, "next_atom_beyond_those_A": 3.83, "Voronoi_volume_A3": 14.2, "from_the_nearest_Ir_site_A": 0.0, "Bader_charge_e": 0.39}, "over_the_lowest_form_eV": {"r²SCAN": 0.0}}], "lowest_form_over_the_lowest_state_of_Cu_here_eV": {"r²SCAN": 0.0, "PBEsol": 0.0, "RPBE": 0.0}}, {"defect": "Cu in place of Ir, with one Ir vacancy", "searched": {"PET-MAD": {"starts": 20, "forms": 4, "paths": 6}, "r²SCAN": {"forms": 3, "paths": 2}}, "forms": [{"form": "A", "Cu": {"neighbours_A": {"Ir": [2.71, 2.71, 2.71, 2.71, 2.71, 2.72, 2.72, 2.72, 2.72, 2.72, 2.73, 2.73]}, "next_atom_beyond_those_A": 3.83, "Voronoi_volume_A3": 14.2, "from_the_nearest_Ir_site_A": 0.01, "Bader_charge_e": 0.39}, "emptiest_Ir_site_before_it_was_emptied": {"neighbours_A": {"Ir": [2.72, 2.72, 2.72, 2.72, 2.72, 2.72, 2.72, 2.72, 2.72, 2.72, 2.72, 2.72]}, "next_atom_beyond_those_A": 3.84, "Voronoi_volume_A3": 14.2}, "nearest_atom_to_that_site_now_A": 2.67, "Cu_to_that_A": 4.7, "over_the_lowest_form_eV": {"r²SCAN": 0.0}}, {"form": "B", "Cu": {"neighbours_A": {"Ir": [2.67, 2.67, 2.67, 2.67, 2.69, 2.69, 2.75, 2.75, 2.75, 2.75, 2.8]}, "next_atom_beyond_those_A": 3.74, "Voronoi_volume_A3": 15.4, "from_the_nearest_Ir_site_A": 0.09, "Bader_charge_e": 0.38}, "emptiest_Ir_site_before_it_was_emptied": {"neighbours_A": {"Ir": [2.72, 2.72, 2.72, 2.72, 2.72, 2.72, 2.72, 2.72, 2.72, 2.72, 2.72, 2.72]}, "next_atom_beyond_those_A": 3.84, "Voronoi_volume_A3": 14.2}, "nearest_atom_to_that_site_now_A": 2.63, "Cu_to_that_A": 2.63, "over_the_lowest_form_eV": {"r²SCAN": 0.06}}], "lowest_form_over_the_lowest_state_of_Cu_here_eV": {"r²SCAN": 1.66, "PBEsol": 1.9, "RPBE": 1.57}, "main_hops": [{"hop": 1, "between_forms": ["B", "B"], "atoms_that_move_A": [["Cu", 2.54]], "Cu_at_the_top": {"neighbours_A": {"Ir": [2.43, 2.43, 2.43, 2.43]}, "next_atom_beyond_those_A": 2.98, "Voronoi_volume_A3": 17.5, "Bader_charge_e": 0.39}, "top_over_its_two_ends_eV": {"r²SCAN": [0.8, 0.8]}, "top_over_the_lowest_form_eV": {"r²SCAN": 0.86}}, {"hop": 2, "between_forms": ["B", "B"], "atoms_that_move_A": [["Ir", 2.68]], "Ir_at_the_top": {"neighbours_A": {"Cu": [2.42], "Ir": [2.45, 2.5, 2.55, 2.78, 2.78, 3.09, 3.09]}, "next_atom_beyond_those_A": 3.49, "Voronoi_volume_A3": 17.7, "Bader_charge_e": 0.03}, "top_over_its_two_ends_eV": {"r²SCAN": [2.3, 2.3]}, "top_over_the_lowest_form_eV": {"r²SCAN": 2.36}}], "lowest_route_in_any_direction": {"hops_in_a_repeat": 4, "repeat_A": 2.72, "highest_hop": 2, "migration_barrier_eV": {"r²SCAN": 2.36, "PBEsol": 2.46, "RPBE": 2.24}}}, {"defect": "Cu as an interstitial, or on a site beside an interstitial Ir atom", "not_calculated": "The learned potential put this defect's forms, and any routes that it found, over 1 eV above another's."}], "at_the_interface": [{"defect": "Cu on a site", "searched": {"PET-MAD": {"starts": 28, "forms": 12}, "r²SCAN": {"forms": 5}}, "forms": [{"form": "A", "Cu": {"height_A": -3.4, "neighbours_A": {"Ir": [2.66, 2.67, 2.68, 2.71, 2.72, 2.73, 2.73, 2.74, 2.74, 2.76, 2.82, 2.88]}, "next_atom_beyond_those_A": 3.76, "Voronoi_volume_A3": 14.5, "from_the_nearest_Ir_site_A": 0.04, "Bader_charge_e": 0.38}, "over_the_lowest_form_eV": {"r²SCAN": 0.0}}, {"form": "B", "Cu": {"height_A": -3.4, "neighbours_A": {"Ir": [2.7, 2.7, 2.7, 2.71, 2.71, 2.71, 2.72, 2.72, 2.72, 2.77, 2.77, 2.77]}, "next_atom_beyond_those_A": 3.84, "Voronoi_volume_A3": 14.3, "from_the_nearest_Ir_site_A": 0.01, "Bader_charge_e": 0.38}, "over_the_lowest_form_eV": {"r²SCAN": 0.07}}], "lowest_form_over_the_lowest_state_of_Cu_here_eV": {"r²SCAN": 0.0, "PBEsol": 0.0, "RPBE": 0.0}}, {"defect": "Cu in place of Ir, with one Ir vacancy", "searched": {"PET-MAD": {"starts": 292, "forms": 283, "paths": 763}, "r²SCAN": {"forms": 29, "paths": 11, "further_tops_looked_at": 2}}, "forms": [{"form": "A", "Cu": {"height_A": -3.38, "neighbours_A": {"Ir": [2.67, 2.69, 2.7, 2.71, 2.71, 2.73, 2.74, 2.75, 2.75, 2.77, 2.78, 2.88]}, "next_atom_beyond_those_A": 3.75, "Voronoi_volume_A3": 14.5, "from_the_nearest_Ir_site_A": 0.06, "Bader_charge_e": 0.37}, "emptiest_Ir_site_before_it_was_emptied": {"height_A": -1.29, "neighbours_A": {"Ta": [2.5], "Ir": [2.66, 2.66, 2.66, 2.69, 2.69, 2.7, 2.71, 2.74, 2.76]}, "next_atom_beyond_those_A": 3.48, "Voronoi_volume_A3": 14.7}, "nearest_atom_to_that_site_now_A": 2.3, "Cu_to_that_A": 4.54, "over_the_lowest_form_eV": {"r²SCAN": 0.0}}, {"form": "B", "Cu": {"height_A": -3.42, "neighbours_A": {"Ir": [2.63, 2.64, 2.68, 2.69, 2.7, 2.71, 2.72, 2.72, 2.75, 2.78, 2.8, 2.94]}, "next_atom_beyond_those_A": 3.73, "Voronoi_volume_A3": 14.3, "from_the_nearest_Ir_site_A": 0.1, "Bader_charge_e": 0.37}, "emptiest_Ir_site_before_it_was_emptied": {"height_A": -1.29, "neighbours_A": {"Ta": [2.5], "Ir": [2.66, 2.66, 2.66, 2.69, 2.69, 2.7, 2.71, 2.74, 2.76]}, "next_atom_beyond_those_A": 3.48, "Voronoi_volume_A3": 14.7}, "nearest_atom_to_that_site_now_A": 2.29, "Cu_to_that_A": 4.78, "over_the_lowest_form_eV": {"r²SCAN": 0.04}}, {"form": "C", "Cu": {"height_A": -3.39, "neighbours_A": {"Ir": [2.7, 2.71, 2.71, 2.71, 2.71, 2.72, 2.73, 2.73, 2.73, 2.76, 2.78, 2.79]}, "next_atom_beyond_those_A": 3.83, "Voronoi_volume_A3": 14.4, "from_the_nearest_Ir_site_A": 0.06, "Bader_charge_e": 0.38}, "emptiest_Ir_site_before_it_was_emptied": {"height_A": -1.29, "neighbours_A": {"Ta": [2.5], "Ir": [2.66, 2.66, 2.66, 2.69, 2.69, 2.7, 2.71, 2.74, 2.76]}, "next_atom_beyond_those_A": 3.48, "Voronoi_volume_A3": 14.7}, "nearest_atom_to_that_site_now_A": 2.29, "Cu_to_that_A": 5.91, "over_the_lowest_form_eV": {"r²SCAN": 0.05}}, {"form": "D", "Cu": {"height_A": -1.26, "neighbours_A": {"Ir": [2.58, 2.62, 2.66, 2.66, 2.68, 2.7, 2.73, 2.84], "Ta": [2.59, 3.09]}, "next_atom_beyond_those_A": 3.39, "Voronoi_volume_A3": 15.5, "from_the_nearest_Ir_site_A": 0.15, "Bader_charge_e": 0.1}, "emptiest_Ir_site_before_it_was_emptied": {"height_A": -1.1, "neighbours_A": {"Ta": [2.61, 2.84, 3.19], "Ir": [2.63, 2.66, 2.74, 2.75, 2.75, 2.76, 2.77, 2.82, 2.82]}, "next_atom_beyond_those_A": 3.72, "Voronoi_volume_A3": 15.0}, "nearest_atom_to_that_site_now_A": 2.37, "Cu_to_that_A": 2.79, "over_the_lowest_form_eV": {"r²SCAN": 1.18}}, {"form": "E", "Cu": {"height_A": -1.19, "neighbours_A": {"Ir": [2.61, 2.63, 2.65, 2.69, 2.73, 2.74, 2.8, 3.14], "Ta": [2.72, 2.84, 3.09]}, "next_atom_beyond_those_A": 3.72, "Voronoi_volume_A3": 16.2, "from_the_nearest_Ir_site_A": 0.14, "Bader_charge_e": 0.11}, "emptiest_Ir_site_before_it_was_emptied": {"height_A": -1.1, "neighbours_A": {"Ir": [2.63, 2.69, 2.69, 2.73, 2.76, 2.77, 2.78, 2.81, 2.9], "Ta": [2.71, 2.72, 3.11]}, "next_atom_beyond_those_A": 3.87, "Voronoi_volume_A3": 14.9}, "nearest_atom_to_that_site_now_A": 2.48, "Cu_to_that_A": 2.58, "over_the_lowest_form_eV": {"r²SCAN": 1.28}}, {"form": "F", "Cu": {"height_A": -1.26, "neighbours_A": {"Ir": [2.57, 2.58, 2.58, 2.68, 2.71, 2.72, 2.78, 2.87], "Ta": [2.58, 3.24, 3.24]}, "next_atom_beyond_those_A": 3.7, "Voronoi_volume_A3": 15.7, "from_the_nearest_Ir_site_A": 0.15, "Bader_charge_e": 0.13}, "emptiest_Ir_site_before_it_was_emptied": {"height_A": -1.1, "neighbours_A": {"Ir": [2.63, 2.69, 2.69, 2.73, 2.76, 2.77, 2.78, 2.81, 2.9], "Ta": [2.71, 2.72, 3.11]}, "next_atom_beyond_those_A": 3.87, "Voronoi_volume_A3": 14.9}, "nearest_atom_to_that_site_now_A": 2.45, "Cu_to_that_A": 2.68, "over_the_lowest_form_eV": {"r²SCAN": 1.31}}, {"form": "G", "Cu": {"height_A": -1.2, "neighbours_A": {"Ir": [2.63, 2.65, 2.66, 2.67, 2.7, 2.72, 2.86, 2.93], "Ta": [2.74, 2.78, 3.21]}, "next_atom_beyond_those_A": 3.74, "Voronoi_volume_A3": 16.1, "from_the_nearest_Ir_site_A": 0.11, "Bader_charge_e": 0.1}, "emptiest_Ir_site_before_it_was_emptied": {"height_A": -1.1, "neighbours_A": {"Ir": [2.63, 2.69, 2.69, 2.73, 2.76, 2.77, 2.78, 2.81, 2.9], "Ta": [2.71, 2.72, 3.11]}, "next_atom_beyond_those_A": 3.87, "Voronoi_volume_A3": 14.9}, "nearest_atom_to_that_site_now_A": 2.53, "Cu_to_that_A": 2.63, "over_the_lowest_form_eV": {"r²SCAN": 1.32}}], "lowest_form_over_the_lowest_state_of_Cu_here_eV": {"r²SCAN": 1.13, "PBEsol": 1.27, "RPBE": 1.09}, "main_hops": [{"hop": 1, "between_forms": ["E", "G"], "atoms_that_move_A": [["Cu", 2.52]], "Cu_at_the_top": {"height_A": -1.13, "neighbours_A": {"Ir": [2.41, 2.5, 2.55], "Ta": [2.54]}, "next_atom_beyond_those_A": 2.89, "Voronoi_volume_A3": 18.3, "Bader_charge_e": 0.09}, "top_over_its_two_ends_eV": {"r²SCAN": [0.69, 0.65]}, "top_over_the_lowest_form_eV": {"r²SCAN": 1.96}}, {"hop": 2, "between_forms": ["one that isn't listed", "one that isn't listed"], "atoms_that_move_A": [["Ir", 1.47], ["Ir", 1.33]], "Ir_at_the_top": {"height_A": -1.05, "neighbours_A": {"Ir": [2.51, 2.63, 2.72, 2.81, 3.01], "Ta": [2.51, 2.88, 3.1], "Cu": [2.59]}, "next_atom_beyond_those_A": 3.23, "Voronoi_volume_A3": 16.2, "Bader_charge_e": -0.52}, "top_over_the_lowest_form_eV": {"r²SCAN": 2.05}}, {"hop": 3, "between_forms": ["one that isn't listed", "G"], "atoms_that_move_A": [["Ir", 1.41], ["Ir", 1.31], ["Ir", 1.02]], "Ir_at_the_top": {"height_A": -1.09, "neighbours_A": {"Ta": [2.53, 2.88], "Ir": [2.55, 2.61, 2.7, 2.78, 2.82, 3.11], "Cu": [2.61]}, "next_atom_beyond_those_A": 3.27, "Voronoi_volume_A3": 16.9, "Bader_charge_e": -0.56}, "top_over_the_lowest_form_eV": {"r²SCAN": 2.1}}, {"hop": 4, "between_forms": ["F", "D"], "atoms_that_move_A": [["Ir", 2.24]], "Ir_at_the_top": {"height_A": -0.98, "neighbours_A": {"Ta": [2.58, 2.62], "Ir": [2.62, 2.62], "Cu": [2.63]}, "next_atom_beyond_those_A": 3.07, "Voronoi_volume_A3": 18.2, "Bader_charge_e": -0.69}, "top_over_its_two_ends_eV": {"r²SCAN": [0.82, 0.94]}, "top_over_the_lowest_form_eV": {"r²SCAN": 2.12}}], "lowest_route_along_[-101]": {"hops_in_a_repeat": 18, "repeat_A": {"[-101]": 5.44, "[1-21]": 9.42}, "highest_hop": 4, "migration_barrier_eV": {"r²SCAN": 2.12, "PBEsol": 2.18, "RPBE": 1.96}}, "lowest_route_along_[1-21]": {"hops_in_a_repeat": 18, "repeat_A": {"[-101]": 5.44, "[1-21]": 9.42}, "highest_hop": 4, "migration_barrier_eV": {"r²SCAN": 2.12, "PBEsol": 2.18, "RPBE": 1.96}}}, {"defect": "Cu as an interstitial, or on a site beside an interstitial Ir atom", "not_calculated": "The learned potential put this defect's forms, and any routes that it found, over 1 eV above another's."}], "result": {"in the perfect crystal": {"carried_in_r²SCAN_by": "Cu in place of Ir, with one Ir vacancy", "activation_energy_eV": {"r²SCAN": 4.02, "PBEsol": 4.36, "RPBE": 3.81}}, "along [-101]": {"carried_in_r²SCAN_by": "Cu in place of Ir, with one Ir vacancy", "activation_energy_eV": {"r²SCAN": 3.26, "PBEsol": 3.45, "RPBE": 3.04}}, "along [1-21]": {"carried_in_r²SCAN_by": "Cu in place of Ir, with one Ir vacancy", "activation_energy_eV": {"r²SCAN": 3.26, "PBEsol": 3.45, "RPBE": 3.04}}, "segregation_energy_eV_negative_if_bound": {"r²SCAN": -0.28, "PBEsol": -0.26, "RPBE": -0.27}, "easiest_top_over_the_lowest_state_in_the_perfect_crystal_eV": {"r²SCAN": 2.97, "PBEsol": 3.2, "RPBE": 2.78}, "easiest_direction_less_the_perfect_crystal_eV": {"r²SCAN": -0.76, "PBEsol": -0.91, "RPBE": -0.77}, "agreement": "The methods agree on the sign. In r²SCAN, PBEsol and RPBE the activation energy is lower along the interface. They span 0.15 eV, or 16% of the largest.", "with_the_segregation_energy_counted": {"about": "That difference plus the segregation energy is the change in the activation energy of the flux of Cu, while it's dilute and in equilibrium with the perfect crystal. A strongly bound one soon fills its sites, and then gains less.", "easiest_direction_less_the_perfect_crystal_eV": {"r²SCAN": -1.05, "PBEsol": -1.16, "RPBE": -1.03}, "agreement": "The methods agree on the sign. In r²SCAN, PBEsol and RPBE that flux has a lower activation energy along the interface. They span 0.13 eV, or 11% of the largest."}, "log10_rates": {"about": "The common logarithm of (kT/h) exp(−E/kT), per second, with that activation energy as E. The prefactor is assumed, and entropies and correlation are left out, so it may be off by a few powers of ten.", "at_100_C": {"easiest direction": {"r²SCAN": -31.1, "PBEsol": -33.7, "RPBE": -28.2, "spread": 5.5}, "perfect crystal": {"r²SCAN": -41.4, "PBEsol": -46.0, "RPBE": -38.6, "spread": 7.4}}, "at_400_C": {"easiest direction": {"r²SCAN": -11.3, "PBEsol": -12.7, "RPBE": -9.6, "spread": 3.1}, "perfect crystal": {"r²SCAN": -17.0, "PBEsol": -19.5, "RPBE": -15.4, "spread": 4.1}}}}, "structures": {"of": "Cu in place of Ir, with one Ir vacancy, at the interface, relaxed in r²SCAN", "cell_A": [[10.8748, 0.0, 0.0], [-5.4374, 9.4178, 0.0], [-5.4374, 3.1393, 24.319]], "interface_at_z_A": 12.16, "symbols": "N N N N N N N N N N N N N Ta Ta Ta Ta Ta Ta Ta Ta Ta Ta Ta Ta Ta Ir Ir Ir Ir Ir Ir Ir Ir Ir Ir Ir Ir Ir Ir Ir Ir Ta Ta Ta Ta Ta Ta Ta Ta Ta Ta Ta Ta Ta N N N N N N N N N N N N N Ta Ta Ta Ta Ta Ta Ta Ta Ta Ta Ta Ta Ta N N N N N N N N N N N N N Ta Ta Ta Ta Ta Ta Ta Ta Ta Ta Ta Ta Ta Ir Ir Ir Ir Ir Ir Ir Ir Ir Ir Ir Ir Ir Ir Ir Ir Ir Ir Ir Ir Ir Ir Ir Ir Ir Ir Ir Ir Ir Ir Ir Ir Ir Ir Ir Ir Ir Ir Ir Ir Ir Ir Ir Ir Ir Ir Ir Ir Ir Ir Ir Ir Ir Ir Ir Ir Ir Ir Ir Ir Ir Ir Ir Ir Ir Ir Ir Ir Ir Ir Ir Ir Ir Ir Ir Ir Ir Ir Cu", "lowest_form_A": [[-4.27, 4.31, 20.46], [-6.35, 6.48, 20.42], [3.69, 3.58, 20.42], [2.5, 8.65, 20.42], [1.63, 5.77, 20.4], [0.8, 2.9, 20.42], [0.4, 10.81, 20.46], [-0.44, 7.93, 20.42], [-1.3, 5.08, 20.42], [-7.56, 11.61, 20.46], [-2.55, 10.1, 20.45], [-3.4, 7.22, 20.45], [-5.48, 9.41, 20.45], [-2.58, 3.98, 21.91], [-4.75, 5.97, 21.91], [5.28, 3.02, 21.91], [-6.69, 8.13, 21.9], [3.24, 5.23, 21.88], [-3.04, 11.8, 21.9], [-8.69, 10.31, 21.91], [1.29, 7.44, 21.88], [0.36, 4.65, 21.88], [-5.88, 11.2, 21.91], [-0.79, 9.56, 21.91], [-1.69, 6.8, 21.9], [-3.81, 8.91, 21.89], [-5.08, 3.49, 24.31], [-6.48, 5.9, 24.12], [-8.05, 8.19, 24.1], [-9.35, 10.52, 24.31], [-2.43, 3.3, 24.31], [-3.69, 5.77, 24.18], [-5.12, 8.14, 24.12], [-6.58, 10.38, 24.18], [0.36, 3.32, 24.12], [-1.06, 5.6, 24.1], [-2.48, 8.16, 24.12], [-3.82, 10.44, 24.12], [3.12, 3.53, 24.1], [1.63, 5.77, 24.04], [0.14, 8.1, 24.12], [-1.15, 10.58, 24.18], [-2.64, 3.97, 13.28], [-4.77, 6.0, 13.28], [5.23, 3.04, 13.3], [4.14, 8.2, 13.28], [3.23, 5.24, 13.32], [2.35, 2.38, 13.29], [2.08, 10.39, 13.1], [1.29, 7.46, 13.3], [0.33, 4.66, 13.32], [-0.51, 1.8, 13.27], [-0.84, 9.57, 13.27], [-1.73, 6.8, 13.28], [-3.84, 8.93, 13.28], [-4.31, 4.33, 14.73], [4.5, 6.51, 14.76], [3.65, 3.59, 14.78], [2.47, 8.7, 14.72], [1.6, 5.78, 14.79], [0.76, 2.91, 14.77], [0.34, 10.83, 14.72], [-0.47, 7.94, 14.76], [-1.34, 5.08, 14.76], [-2.19, 2.18, 14.68], [-2.58, 10.12, 14.74], [-3.43, 7.23, 14.72], [-5.51, 9.43, 14.72], [-2.6, 3.85, 16.15], [-4.68, 6.02, 16.16], [5.36, 3.12, 16.16], [-6.76, 8.21, 16.15], [3.27, 5.3, 16.17], [2.44, 2.39, 16.16], [2.02, 10.38, 16.1], [1.19, 7.48, 16.16], [0.34, 4.58, 16.17], [-5.93, 11.11, 16.15], [-0.9, 9.64, 16.15], [-1.75, 6.75, 16.16], [-3.84, 8.92, 16.15], [-4.25, 4.32, 17.59], [-6.34, 6.51, 17.59], [3.7, 3.59, 17.6], [2.46, 8.7, 17.58], [1.61, 5.78, 17.59], [0.77, 2.88, 17.59], [0.37, 10.84, 17.58], [-0.48, 7.95, 17.59], [-1.33, 5.06, 17.59], [-7.6, 11.58, 17.58], [-2.57, 10.12, 17.59], [-3.42, 7.23, 17.59], [-5.5, 9.41, 17.59], [-2.58, 3.85, 19.03], [-4.67, 6.01, 19.03], [5.38, 3.11, 19.03], [-6.74, 8.2, 19.02], [3.29, 5.29, 19.02], [-2.98, 11.8, 19.03], [-8.83, 10.37, 19.02], [1.21, 7.47, 19.01], [0.36, 4.57, 19.02], [-5.91, 11.1, 19.03], [-0.88, 9.63, 19.03], [-1.73, 6.74, 19.03], [-3.82, 8.91, 19.03], [-3.79, 8.9, 2.2], [0.31, 1.89, 2.15], [-1.09, 4.2, 2.13], [-2.48, 6.54, 2.15], [-1.03, 8.86, 2.14], [3.05, 1.8, 2.14], [1.67, 4.19, 2.1], [0.28, 6.53, 2.1], [1.68, 8.92, 2.1], [5.76, 1.82, 2.1], [4.37, 4.16, 2.11], [3.0, 6.56, 2.1], [4.38, 8.95, 2.14], [8.45, 1.87, 2.1], [7.06, 4.18, 2.11], [5.67, 6.53, 2.14], [-2.41, 8.1, 4.36], [1.67, 1.06, 4.36], [0.3, 3.42, 4.35], [-1.06, 5.76, 4.34], [0.32, 8.1, 4.33], [4.39, 1.03, 4.34], [3.03, 3.39, 4.35], [1.66, 5.76, 4.34], [3.02, 8.11, 4.33], [7.11, 1.04, 4.33], [5.73, 3.39, 4.33], [4.36, 5.74, 4.34], [-5.15, 8.11, 4.37], [-1.05, 1.07, 4.34], [-2.42, 3.41, 4.32], [-3.8, 5.75, 4.34], [-1.03, 7.34, 6.57], [-2.4, 9.69, 6.56], [1.67, 2.62, 6.58], [0.33, 4.97, 6.58], [1.67, 7.32, 6.59], [0.3, 9.69, 6.56], [4.39, 2.62, 6.57], [3.03, 4.96, 6.58], [4.38, 7.3, 6.57], [3.02, 9.65, 6.54], [7.11, 2.61, 6.53], [5.76, 4.96, 6.55], [-3.75, 7.32, 6.56], [-5.12, 9.68, 6.56], [-1.05, 2.61, 6.55], [-2.38, 4.97, 6.55], [0.3, 6.54, 8.81], [-1.05, 8.95, 8.79], [1.7, 4.19, 8.81], [3.04, 6.54, 8.8], [1.63, 8.91, 8.8], [5.78, 1.83, 8.79], [4.44, 4.21, 8.79], [5.8, 6.53, 8.77], [4.38, 8.86, 8.76], [8.47, 1.77, 8.74], [7.18, 4.16, 8.74], [-2.38, 6.56, 8.76], [-3.77, 8.89, 8.76], [0.29, 1.78, 8.77], [-1.0, 4.15, 8.76], [1.67, 5.76, 11.18], [0.25, 8.1, 11.05], [-1.08, 10.59, 11.02], [3.16, 3.52, 11.12], [4.43, 5.82, 11.05], [2.91, 8.13, 11.02], [5.87, 3.44, 10.93], [-3.63, 5.72, 11.03], [-5.09, 8.08, 11.07], [-6.57, 10.35, 10.98], [-2.34, 3.26, 10.91], [-0.99, 5.62, 11.08], [-2.39, 8.17, 11.05], [-3.77, 10.43, 11.05], [0.43, 3.32, 11.08], [3.01, 1.86, 8.78]], "top_of_the_easiest_route_A": [[-4.27, 4.31, 20.46], [-6.35, 6.48, 20.42], [3.69, 3.58, 20.42], [2.5, 8.65, 20.42], [1.63, 5.77, 20.4], [0.8, 2.9, 20.42], [0.4, 10.81, 20.46], [-0.44, 7.93, 20.42], [-1.3, 5.08, 20.42], [-7.56, 11.61, 20.46], [-2.55, 10.1, 20.45], [-3.4, 7.22, 20.45], [-5.48, 9.41, 20.45], [-2.58, 3.98, 21.91], [-4.75, 5.97, 21.91], [5.28, 3.02, 21.91], [-6.69, 8.13, 21.9], [3.24, 5.23, 21.88], [-3.04, 11.8, 21.9], [-8.69, 10.31, 21.91], [1.29, 7.44, 21.88], [0.36, 4.65, 21.88], [-5.88, 11.2, 21.91], [-0.79, 9.56, 21.91], [-1.69, 6.8, 21.9], [-3.81, 8.91, 21.89], [-5.08, 3.49, 24.31], [-6.48, 5.9, 24.12], [-8.05, 8.19, 24.1], [-9.35, 10.52, 24.31], [-2.43, 3.3, 24.31], [-3.69, 5.77, 24.18], [-5.12, 8.14, 24.12], [-6.58, 10.38, 24.18], [0.36, 3.32, 24.12], [-1.06, 5.6, 24.1], [-2.48, 8.16, 24.12], [-3.82, 10.44, 24.12], [3.12, 3.53, 24.1], [1.63, 5.77, 24.04], [0.14, 8.1, 24.12], [-1.15, 10.58, 24.18], [-2.66, 3.91, 13.29], [-4.79, 5.91, 13.26], [5.25, 2.99, 13.29], [4.12, 8.13, 13.19], [3.21, 5.22, 13.32], [2.35, 2.38, 13.3], [2.06, 10.25, 13.29], [1.08, 7.42, 13.22], [0.31, 4.6, 13.35], [-0.52, 1.76, 13.27], [-0.96, 9.56, 13.28], [-1.86, 6.71, 13.31], [-3.84, 8.9, 13.25], [-4.32, 4.28, 14.74], [4.49, 6.48, 14.73], [3.65, 3.57, 14.77], [2.41, 8.62, 14.72], [1.57, 5.77, 14.77], [0.74, 2.88, 14.78], [0.35, 10.8, 14.75], [-0.54, 7.93, 14.75], [-1.37, 5.05, 14.78], [-2.18, 2.15, 14.73], [-2.6, 10.1, 14.76], [-3.48, 7.2, 14.74], [-5.52, 9.39, 14.69], [-2.61, 3.82, 16.16], [-4.7, 6.0, 16.15], [5.35, 3.09, 16.16], [-6.78, 8.18, 16.12], [3.26, 5.28, 16.16], [2.42, 2.38, 16.17], [2.01, 10.34, 16.15], [1.17, 7.45, 16.14], [0.32, 4.56, 16.18], [-5.94, 11.08, 16.15], [-0.92, 9.62, 16.16], [-1.78, 6.73, 16.16], [-3.86, 8.9, 16.14], [-4.27, 4.31, 17.6], [-6.35, 6.49, 17.58], [3.69, 3.58, 17.6], [2.44, 8.66, 17.58], [1.6, 5.77, 17.59], [0.76, 2.86, 17.6], [0.35, 10.82, 17.6], [-0.49, 7.93, 17.59], [-1.35, 5.04, 17.6], [-7.6, 11.56, 17.59], [-2.58, 10.1, 17.6], [-3.43, 7.21, 17.59], [-5.51, 9.39, 17.58], [-2.58, 3.84, 19.04], [-4.67, 6.0, 19.03], [5.38, 3.1, 19.04], [-6.75, 8.19, 19.02], [3.28, 5.28, 19.01], [-2.99, 11.8, 19.03], [-8.83, 10.36, 19.03], [1.2, 7.46, 19.01], [0.35, 4.57, 19.02], [-5.92, 11.09, 19.03], [-0.89, 9.62, 19.03], [-1.74, 6.73, 19.03], [-3.83, 8.9, 19.03], [-3.78, 8.92, 2.21], [0.32, 1.91, 2.15], [-1.08, 4.22, 2.11], [-2.47, 6.55, 2.14], [-1.02, 8.88, 2.13], [3.06, 1.81, 2.13], [1.68, 4.21, 2.1], [0.29, 6.54, 2.1], [1.69, 8.94, 2.1], [5.77, 1.84, 2.1], [4.38, 4.17, 2.11], [3.01, 6.58, 2.1], [4.4, 8.97, 2.14], [8.47, 1.89, 2.1], [7.08, 4.2, 2.11], [5.68, 6.55, 2.15], [-2.39, 8.13, 4.36], [1.68, 1.08, 4.36], [0.33, 3.46, 4.35], [-1.03, 5.79, 4.34], [0.34, 8.13, 4.32], [4.42, 1.07, 4.33], [3.03, 3.43, 4.34], [1.68, 5.79, 4.32], [3.04, 8.13, 4.33], [7.14, 1.07, 4.32], [5.75, 3.42, 4.32], [4.38, 5.77, 4.34], [-5.12, 8.12, 4.37], [-1.03, 1.08, 4.35], [-2.39, 3.45, 4.33], [-3.77, 5.78, 4.34], [-1.0, 7.37, 6.56], [-2.38, 9.72, 6.54], [1.69, 2.65, 6.58], [0.35, 5.01, 6.6], [1.68, 7.35, 6.58], [0.34, 9.73, 6.53], [4.4, 2.68, 6.54], [3.05, 5.01, 6.59], [4.4, 7.33, 6.57], [3.06, 9.69, 6.53], [7.14, 2.66, 6.52], [5.78, 5.01, 6.56], [-3.72, 7.35, 6.56], [-5.1, 9.7, 6.57], [-1.01, 2.64, 6.55], [-2.34, 5.01, 6.55], [0.33, 6.6, 8.9], [-1.01, 8.97, 8.73], [3.08, 1.87, 8.74], [1.72, 4.2, 8.82], [3.02, 6.61, 8.82], [1.7, 8.96, 8.75], [5.76, 1.93, 8.7], [4.46, 4.27, 8.8], [5.85, 6.59, 8.8], [4.46, 8.88, 8.75], [8.51, 1.81, 8.71], [7.23, 4.24, 8.74], [-2.32, 6.62, 8.74], [-3.71, 8.92, 8.77], [0.36, 1.8, 8.84], [-0.98, 4.18, 8.78], [1.72, 5.64, 11.11], [-1.16, 8.08, 11.18], [3.26, 3.54, 11.16], [4.38, 6.01, 11.09], [2.48, 8.14, 11.2], [1.55, 10.6, 10.87], [5.94, 3.74, 11.02], [-3.49, 5.88, 11.0], [-4.93, 8.12, 11.09], [-6.66, 10.24, 11.04], [-2.26, 3.25, 10.9], [-0.89, 5.47, 11.19], [-3.52, 10.38, 11.04], [0.58, 3.2, 11.18], [-0.96, 10.68, 10.91]]}, "run_times": ["search for forms and paths on the learned potential PET-MAD, 14 runs (107 to 187 atoms): 2 to 801 s each on 8 vCPUs (AMD EPYC, Intel Xeon).", "search for forms and paths on the learned potential PET-MAD, 2 runs (186 to 188 atoms): 4,187 to 6,124 s each on 16 vCPUs (AMD EPYC, Intel Xeon).", "force constants on the learned potential PET-MAD, from which DFT's optimiser starts, 15 runs (186 to 187 atoms): 82 to 317 s each on 8 vCPUs (AMD EPYC, Intel Xeon).", "r²SCAN relaxations of forms, paths and saddles in the DFT code, 16 runs (186 to 187 atoms): 26 to 199 s each on one H100.", "r²SCAN single point, with a search for lower electronic states, in the DFT code, 13 runs (186 to 187 atoms): 111 to 136 s each on one H100.", "PBEsol stresses of the perfect crystal, for its lattice, in the DFT code (1 atoms): 5 s on 16 vCPUs (AMD EPYC).", "PBEsol single point, with a search for lower electronic states, in the DFT code, 8 runs (107 to 187 atoms): 23 to 55 s each on one H100.", "RPBE stresses of the perfect crystal, for its lattice, in the DFT code (1 atoms): 5 s on 16 vCPUs (AMD EPYC).", "RPBE single point, with a search for lower electronic states, in the DFT code, 8 runs (107 to 187 atoms): 25 to 62 s each on one H100.", "r²SCAN single point, with a search for lower electronic states, in the DFT code, 2 runs (108 to 187 atoms): 49 to 92 s each on one H200.", "PBEsol single point, with a search for lower electronic states, in the DFT code, 2 runs (108 to 187 atoms): 20 to 44 s each on one H200.", "RPBE single point, with a search for lower electronic states, in the DFT code, 2 runs (108 to 187 atoms): 27 to 47 s each on one H200.", "r²SCAN relaxations of forms, paths and saddles in the DFT code, 5 runs (107 to 108 atoms): 470 to 850 s each on 8 vCPUs (AMD EPYC 9755).", "r²SCAN single point, with a search for lower electronic states, in the DFT code, 5 runs (107 to 108 atoms): 399 to 514 s each on 16 vCPUs (AMD EPYC)."]}